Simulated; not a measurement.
{"formula": "Y4Hf3O12", "space_group": "P-1", "property": "point defect", "of": {"defect": "O vacancy", "site": ["O", "2i", 0.3287, 0.423, 0.534]}, "method": {"name": "DD-RSH-CAM supercell at one k-point, with the atoms held where r²SCAN left them after a search in PBEsol, and corrected for its size", "program": "VASP 6.6.1, with our DFT code for the band gap and the permittivities, and pydefect 0.10.1 for the correction", "known_error": "Seven anion vacancies' levels were 0.2 eV from measured ones on average."}, "notes": ["The remaining notes are on the crystal's structure and ground state.", "The gap in r²SCAN is typically 20 to 30% too narrow, by our tests."], "caution": "Some of these results are doubtful; see the notes after them.", "values": {"host_band_gap_eV": 7.37, "stable_charges": [2, 1, 0], "further_charges_may_be_stable": true, "transition_levels": [{"charges": "+2/+1", "above_valence_band_eV": 4.78, "below_conduction_band_eV": 2.59}, {"charges": "+1/0", "above_valence_band_eV": 5.11, "below_conduction_band_eV": 2.26}]}, "structure": {"cell": {"a": 6.336, "b": 6.432, "c": 12.714, "alpha": 99.26, "beta": 99.21, "gamma": 99.31}, "sites": [["Y", "2i", 0.1139, 0.1332, 0.4016], ["Y", "2i", 0.1909, 0.3888, 0.6822], ["Y", "2i", 0.2045, 0.3902, 0.1815], ["Y", "2i", 0.358, 0.6951, 0.9483], ["Hf", "2i", 0.1073, 0.1426, 0.9055], ["Hf", "2i", 0.3525, 0.6708, 0.4476], ["Hf", "2i", 0.4911, 0.9929, 0.7467], ["O", "2i", 0.0647, 0.8337, 0.9622], ["O", "2i", 0.0698, 0.4129, 0.8426], ["O", "2i", 0.0916, 0.8182, 0.4615], ["O", "2i", 0.0952, 0.4338, 0.343], ["O", "2i", 0.1796, 0.0545, 0.7165], ["O", "2i", 0.1851, 0.0328, 0.2039], ["O", "2i", 0.3132, 0.402, 0.028], ["O", "2i", 0.3287, 0.423, 0.534], ["O", "2i", 0.4223, 0.076, 0.9046], ["O", "2i", 0.4263, 0.7005, 0.2944], ["O", "2i", 0.4273, 0.6835, 0.7783], ["O", "2i", 0.476, 0.1161, 0.4106]], "relaxed_in": "r²SCAN", "starting_structure": "a guess, made by putting other elements into another crystal's structure, and relaxing or resizing it with learned potentials"}, "ground_state": {"method": "r²SCAN", "program": "our DFT code", "energy_above_hull_meV_per_atom": 10, "magnetic_order": "none"}, "notes_on_the_results": {"notes": ["Charges from +2 to −4 were calculated, in a supercell of 114 atoms whose images lie 9.7 Å apart. There, at one mean-value k-point, away from Γ, VASP relaxed 19 defect structures with PBEsol, and then, with r²SCAN, the best at each charge that the defect held. A relaxation stops, often at its first step in the second functional, once it is predicted to gain under 4 meV more in the first or 8 meV in the second, and that gain is counted. One that runs out of steps may have up to 50 meV left. The size correction (after Kumagai and Oba) uses a static permittivity of 17 to 21 by axis. Of three sites it is on the one that is lowest at a charge of +2, by 0.27 and 0.67 eV in PBEsol. Its other charges were started only there, and on another site its levels may differ. Of the twelve sites that O has, only three were calculated.", "VASP then ran DD-RSH-CAM on seven of the defect's structures and on the perfect cell, with the atoms held. Those are the states that were stable in r²SCAN or might become so, and the hybrid hasn't tested any other charge. The valence-band top is the perfect cell's highest level, moved by r²SCAN's step from its k-point to the true top, and the gap of 7.4 eV is DD-RSH-CAM's by our DFT code. These values leave out spin–orbit coupling, which hardly changes the ground state's gap. DD-RSH-CAM's share of exact exchange falls from 100% at short range to 24% at long range, which is the inverse of the crystal's electronic permittivity, and is half way between at 0.3 Å. Where a band edge is made of d levels whose shell isn't full, DD-RSH-CAM's gap can be far too wide: by 1 to 3 eV in the monoxides from MnO to NiO (Liu et al., 2020, J. Phys.: Condens. Matter 32, 015502). In our tests it is 0.7 eV too wide in TiO₂, whose shell is empty, and in LiCoO₂, whose cobalt has no moment, it is 6.5 eV where HSE06 gives 4.2.", "The study in r²SCAN has these doubts. A charge more negative than −2 would be unusual for this defect, and isn't counted. Whether a charge more negative than 0 is stable isn't known, since that turns on an energy that this method can't give. The hybrid ran only on its structures, so a level beside a charge of −3 isn't settled here either.", "As the Fermi level rises through the gap, the defect's charge seems to go from +2 to +1, then 0, then −3, then −4. (+2/+1) lies 4.78 eV above the valence-band top and 2.59 eV below the conduction-band bottom. (+1/0) lies 5.11 eV above the valence-band top and 2.26 eV below the conduction-band bottom. (0/−3) isn't settled, and came out 6.39 eV above the valence-band top and 0.98 eV below the conduction-band bottom. It takes more than one electron at once (negative U), and there the charge −1 lies 0.06 eV higher and −2 lies 0.13 eV higher. (−3/−4) isn't settled, and came out 6.54 eV above the valence-band top and 0.83 eV below the conduction-band bottom.", "Counting from the valence-band top, the study from r²SCAN's energies, in HSE06's gap of 6.1 eV, has (+2/+1) at 3.83 eV; (+1/0) at 4.23 eV; (0/−3) at 5.42 eV; (−3/−4) at 5.58 eV. That puts (+2/+1) 2.29 eV, (+1/0) 1.89 eV, (0/−3) 0.69 eV and (−3/−4) 0.54 eV below HSE06's conduction-band bottom. Not all of that study's levels are settled.", "At a charge of +2, its 2 nearest Hf (at first 2.08 to 2.19 Å away) move by 0.1 to 0.5 Å outwards, and its 2 nearest Y (at first 2.23 to 2.37 Å away) move about 0.1 Å outwards. At a charge of +1, with one unpaired electron and 72% of the atoms' spin on two Y and two Hf, its 2 nearest Hf (at first 2.08 to 2.19 Å away) move by up to 0.4 Å outwards, and its 2 nearest Y (at first 2.23 to 2.37 Å away) move by under 0.05 Å on average. At a charge of 0, its 2 nearest Hf (at first 2.08 to 2.19 Å away) move by under 0.05 Å on average, and its 2 nearest Y (at first 2.23 to 2.37 Å away) move about 0.05 Å inwards. At a charge of −3, with one unpaired electron and 48% of the atoms' spin on two Hf, its 2 nearest Hf (at first 2.08 to 2.19 Å away) move by up to 0.3 Å inwards, and its 2 nearest Y (at first 2.23 to 2.37 Å away) move about 0.1 Å inwards. At a charge of −4, its 2 nearest Hf (at first 2.08 to 2.19 Å away) move by up to 0.3 Å inwards, and its 2 nearest Y (at first 2.23 to 2.37 Å away) move about 0.1 Å inwards.", "At a charge of −3 or −4 the defect has more electrons than its kind usually holds. The extra electrons may be trapped on the host's atoms beside it, and no run shows whether they would be lower if trapped far away.", "The remaining notes are on the crystal's structure and ground state.", "The crystal lies 10 meV per atom above another structure of this formula, one from our own calculations in space group P-1 too but with its atoms arranged differently."]}, "run_times": {"this_property": ["Our DFT code, r²SCAN DFPT permittivity and Born charges with their ground state (38 atoms, 24 k-points, further k-points of its own for the field's response): 34 s on 16 vCPUs (AMD EPYC).", "Our DFT code, RPA@r²SCAN dielectric matrix at one q-point with its ground state (38 atoms, 2 k-points, 2,066 empty bands, 150 eV screening cutoff): 2.9 min on 16 vCPUs (Intel Xeon).", "Our DFT code, DD-RSH-CAM single point (38 atoms, 12 k-points): 3.6 min on 16 vCPUs (AMD EPYC).", "Our DFT code, DD-RSH-CAM's screened stand-in single point with band energies (38 atoms, 12 k-points, bands at 6 k-points): 5.8 min on 16 vCPUs (AMD EPYC).", "Our DFT code, r²SCAN single point (38 atoms, 24 k-points): 10 s on 16 vCPUs (AMD EPYC).", "Our DFT code, HSE06 single point with band energies (38 atoms, 12 k-points, bands at 6 k-points): 7.8 min on 16 vCPUs (AMD EPYC).", "Our DFT code, r²SCAN single point with band energies (38 atoms, 50 k-points, bands at 4 k-points): 20 s on 16 vCPUs (Intel Xeon).", "Our DFT code, r²SCAN DFPT Γ-point phonons, permittivity and Born charges with their ground state (38 atoms, 24 k-points, further k-points of its own for the field's response): 3.6 min on 16 vCPUs (AMD EPYC).", "pydefect, finite-size charge corrections, 30 runs: 2 to 4 s each on 4 vCPUs (AMD EPYC), summing to 83 s.", "Its runs, timed or not, include those on the perfect crystal, and the semilocal search for the defect's structures."]}}